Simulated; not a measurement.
{"case": "S in place of Ge at the interface of GaAs on Ge(001)", "method": "The results below are calculated by density functional theory, and not measured. Each follows the name of its functional. The learned potential PET-MAD relaxed 133 starting structures. From its lowest, undistorted sites and displacements of the best, r²SCAN in our DFT code (PAW, 500 eV, Gaussian smearing of 0.1 eV) relaxed 23 to 0.02 eV/Å on a shifted 3×3 k-mesh, and gave the listed sites' values on 7×7. The cell keeps the clean superlattice's size. HSE06, also in our DFT code, ran on the whole cell at r²SCAN's structures. Its value is its difference from r²SCAN on 2×2, added to r²SCAN's. Taking that on 2×2 with another shift instead moves the energies and shifts that are given by up to 0.05 eV. Band edges are the bulk crystal's in the same functional, placed in the cell by the potential at its atoms. For the lower density, only each region's lowest site, and any undistorted rival of a distorted one, were relaxed again by r²SCAN in a wider cell, with spin where they had it and values on 4×4. The meshes leave a change of under about 0.03 eV between the densities unresolved. A site has spin only where a moment is given. Nothing has spin–orbit coupling.", "check_against_measurements": "Eight partition energies, of B, P and As between Si or Ge and SiGe and of Be and Zn at junctions on GaAs and InP, were compared with values worked out from measured concentrations, after scaling to the measured alloy where that differed. r²SCAN had the preferred side right in all eight and missed them by 0.05 eV (root mean square), and HSE06 by 0.07 eV, against 0.12 eV for guessing no preference. Arsenic was tested only against Ge, and the values on Si are means over two ordered alloys, of which that with 25% Ge gave P no preference. No measurement tested the segregation energies to the interface itself, the shifts, the offsets, any interstitial, any other dopant or host, or any other sort of junction.", "numerical_checks": "In 13 cases at such junctions, r²SCAN single points in VASP came within 0.02 eV of our DFT code's for one segregation energy each and any shift, and a finer k-mesh moved those by up to 0.02 eV. A longer search found no lower site for that energy. In eight more, with Li, Na, Cu, Br, Tl, Pb, Sc and Cd, r²SCAN in VASP came within 0.03 eV.", "limits": "This is one ordered interface at 0 K, with one dopant atom in each cell. It has no steps, dislocations, vacancies, clusters or second phases, which can dominate a real sample, and nothing tests whether so much of the dopant would dissolve.", "interface": "Calculated figures here are r²SCAN's, unless another method is named. The cell is a coherent (001) superlattice of 28 Å of Ge and 28 Å of GaAs, in the diamond and zinc-blende structures, at r²SCAN's lattice constant of Ge (a = 5.676 Å). The GaAs is stretched by 0.2% in the plane. Each interface has one plane of Ge and Ga in a chequered pattern, between a plane of Ge and one of As, which keeps it neutral. In r²SCAN the clean cell has a gap of only 0.23 eV on a k-mesh through Γ, so a small shift of the bands can move charge between the layers. The atoms and the period were relaxed in r²SCAN from the ideal lattice's sites. No other arrangement was tried, and there are no dislocations.", "definitions": "The segregation energy is that of the cell with S on the lowest site found at the interface, less that with it on the lowest found in one side's interior, both in place of Ge. It is negative where the dopant prefers the interface, which reaches from about 3.5 Å under the boundary to 3.6 Å over it. The boundary is the height at which Ge, below, meets GaAs. The energies in sites count from that lowest site at the interface. Every cell is neutral and has one dopant, so in an interior too the dopants form a sheet. Its carriers can pass to the other side, 1 to 2 nm away, so that reference isn't a bulk crystal's at a set Fermi level. The shift is the rise that the dopant gives to the bands of GaAs against those of Ge, from the electrostatic potential at each side's deep atoms, followed along its slope to the boundary. Only one of the cell's two interfaces is doped. An offset is the edge of GaAs less that of Ge. S was also tried as an interstitial, with DFT only where the potential put that near the lowest. Sites that replace different atoms are compared at the chemical potentials that the crystals Ge and GaAs set. It wasn't tried in place of Ga or As, where it may lie lower.", "warnings": ["Some of these results are doubtful; see the notes after them."], "dopant_density_in_1e14_per_cm2": 1.55, "segregation_energy_eV": {"from the interior of Ge": {"r2SCAN": -0.61, "HSE06": -0.74}}, "band_offset_shift_eV": {"r2SCAN": 0.43, "HSE06": 0.46}, "lowest_site_at_the_interface": {"relaxed_in": "r2SCAN", "place": "the second atomic layer of Ge", "sort": "in place of Ge", "height_over_the_boundary_A": -2.0, "neighbours": "2 Ge at 2.37 to 2.38 Å and 1 Ga at 2.43 Å", "replaces_atom": 73, "moved_off_that_site_A": 0.9}, "band_offsets_eV": {"r2SCAN": {"clean": {"valence": -0.75, "conduction": -0.16}, "doped": {"valence": -0.32, "conduction": 0.27}}, "HSE06": {"clean": {"valence": -0.8, "conduction": -0.23}, "doped": {"valence": -0.34, "conduction": 0.23}}}, "at_a_lower_density_in_r2SCAN": {"dopant_density_in_1e14_per_cm2": 0.78, "segregation_energy_eV": {"from the interior of Ge": -0.73}, "band_offset_shift_eV": 0.2, "neighbours_at_the_interface": "2 Ge at 2.37 Å and 1 Ga at 2.41 Å"}, "sites": [{"relaxed_in": "r2SCAN", "place": "the interior of Ge", "sort": "in place of Ge", "height_over_the_boundary_A": -15.6, "neighbours": "4 Ge at 2.53 to 2.54 Å", "replaces_atom": 33, "counts_as_the_interface": false, "energy_eV": {"r2SCAN": 0.61, "HSE06": 0.74}}, {"relaxed_in": "r2SCAN", "place": "the interior of Ge", "sort": "in place of Ge", "height_over_the_boundary_A": -15.0, "neighbours": "3 Ge at 2.39 to 2.42 Å", "replaces_atom": 33, "moved_off_that_site_A": 1.0, "counts_as_the_interface": false, "energy_eV": {"r2SCAN": 0.71}}, {"relaxed_in": "r2SCAN", "place": "the seventh atomic layer of Ge", "sort": "in place of Ge", "height_over_the_boundary_A": -8.5, "neighbours": "4 Ge at 2.53 to 2.54 Å", "replaces_atom": 53, "counts_as_the_interface": false, "energy_eV": {"r2SCAN": 0.6}}, {"relaxed_in": "r2SCAN", "place": "the third atomic layer of Ge", "sort": "in place of Ge", "height_over_the_boundary_A": -2.8, "neighbours": "4 Ge at 2.53 to 2.54 Å", "replaces_atom": 69, "counts_as_the_interface": true, "energy_eV": {"r2SCAN": 0.62}, "band_offset_shift_eV": {"r2SCAN": null}}, {"relaxed_in": "r2SCAN", "place": "the second atomic layer of Ge", "sort": "in place of Ge", "height_over_the_boundary_A": -2.0, "neighbours": "2 Ge at 2.37 to 2.38 Å and 1 Ga at 2.43 Å", "replaces_atom": 73, "moved_off_that_site_A": 0.9, "counts_as_the_interface": true, "energy_eV": {"r2SCAN": 0.0, "HSE06": 0.0}, "band_offset_shift_eV": {"r2SCAN": 0.43, "HSE06": 0.46}}], "change_in_an_electrons_potential_energy": {"about": "In r²SCAN, with the dopant on that lowest site: the median over the other atoms in slices of 4 Å, against the deep atoms of Ge.", "height_over_the_boundary_A": [-25, -22, -18, -14, -10, -6, -2, 2, 6, 10, 14, 18, 22, 26, 28], "eV": [0.07, 0.04, 0.02, -0.01, -0.03, -0.05, 0.05, 0.31, 0.29, 0.25, 0.21, 0.17, 0.14, 0.11, 0.09]}, "why_null": ["For a shift in sites: the doped cell has a partly filled band or bent bands, so that the shift depends on where it's read."], "structures": {"about": "Cartesian positions in Å, both relaxed in r²SCAN. The doped one has the lowest site at the interface, and began from PET-MAD's relaxed structure. Atoms count from 1.", "cell": [[8.0271, 0.0, 0.0], [0.0, 8.0271, 0.0], [0.0, 0.0, 56.6825]], "boundary_z": 27.61, "clean": ["Ge 1.981 0.001 0.694", "Ge 5.995 4.014 0.694", "Ge 6.045 0.001 0.694", "Ge 2.031 4.014 0.694", "Ge 2.006 2.007 2.114", "Ge 6.020 6.021 2.114", "Ge 2.006 6.021 2.114", "Ge 6.020 2.007 2.114", "Ge 4.013 2.020 3.535", "Ge -0.001 6.034 3.535", "Ge 4.013 6.009 3.535", "Ge -0.001 1.995 3.535", "Ge -0.001 0.001 4.963", "Ge 4.013 4.015 4.963", "Ge 4.013 0.001 4.942", "Ge -0.001 4.015 4.942", "Ge 2.011 0.001 6.373", "Ge 6.024 4.015 6.373", "Ge 6.015 0.001 6.373", "Ge 2.001 4.015 6.373", "Ge 2.006 2.008 7.792", "Ge 6.020 6.022 7.792", "Ge 2.006 6.022 7.792", "Ge 6.020 2.008 7.792", "Ge 4.013 2.010 9.212", "Ge -0.001 6.024 9.212", "Ge 4.013 6.020 9.212", "Ge -0.001 2.007 9.212", "Ge -0.001 0.002 10.633", "Ge 4.013 4.015 10.633", "Ge 4.013 0.002 10.630", "Ge -0.001 4.015 10.630", "Ge 2.006 0.002 12.051", "Ge 6.020 4.015 12.051", "Ge 6.019 0.002 12.051", "Ge 2.005 4.015 12.052", "Ge 2.006 2.009 13.471", "Ge 6.019 6.022 13.471", "Ge 2.006 6.022 13.471", "Ge 6.019 2.009 13.471", "Ge 4.013 2.008 14.891", "Ge -0.001 6.021 14.891", "Ge 4.013 6.023 14.891", "Ge -0.001 2.009 14.891", "Ge -0.001 0.002 16.309", "Ge 4.013 4.015 16.309", "Ge 4.013 0.002 16.312", "Ge -0.001 4.015 16.312", "Ge 2.004 0.002 17.730", "Ge 6.017 4.015 17.730", "Ge 6.021 0.002 17.730", "Ge 2.008 4.015 17.730", "Ge 2.006 2.008 19.150", "Ge 6.019 6.022 19.150", "Ge 2.006 6.022 19.150", "Ge 6.019 2.008 19.150", "Ge 4.013 2.003 20.569", "Ge -0.001 6.017 20.569", "Ge 4.013 6.026 20.569", "Ge -0.001 2.013 20.569", "Ge -0.001 0.001 21.979", "Ge 4.013 4.015 21.979", "Ge 4.012 0.001 22.000", "Ge -0.001 4.015 22.000", "Ge 1.993 0.001 23.407", "Ge 6.007 4.014 23.407", "Ge 6.032 0.001 23.407", "Ge 2.018 4.014 23.407", "Ge 2.006 2.007 24.828", "Ge 6.019 6.021 24.828", "Ge 2.006 6.021 24.828", "Ge 6.019 2.007 24.828", "Ge 4.012 2.032 26.247", "Ge -0.001 6.046 26.247", "Ge 4.012 5.996 26.247", "Ge -0.001 1.982 26.247", "Ga -0.001 0.000 27.627", "Ga 4.013 4.014 27.627", "Ge 4.013 0.000 27.606", "Ge -0.001 4.014 27.606", "As 2.015 0.000 29.082", "As 6.029 4.013 29.082", "As 6.010 0.000 29.082", "As 1.997 4.013 29.082", "Ga 2.006 2.007 30.497", "Ga 6.020 6.020 30.497", "Ga 2.006 6.020 30.497", "Ga 6.019 2.006 30.497", "As 4.013 2.020 31.912", "As -0.001 6.034 31.912", "As 4.013 6.005 31.911", "As -0.001 1.992 31.912", "Ga -0.001 -0.001 33.339", "Ga 4.013 4.013 33.339", "Ga 4.013 -0.001 33.315", "Ga -0.001 4.013 33.315", "As 2.012 -0.001 34.741", "As 6.025 4.013 34.741", "As 6.014 -0.001 34.741", "As 2.001 4.013 34.741", "Ga 2.006 2.006 36.155", "Ga 6.020 6.019 36.155", "Ga 2.006 6.019 36.155", "Ga 6.020 2.006 36.155", "As 4.013 2.007 37.570", "As -0.001 6.021 37.570", "As 4.013 6.017 37.570", "As -0.001 2.004 37.570", "Ga 0.000 -0.001 38.985", "Ga 4.013 4.012 38.985", "Ga 4.013 -0.001 38.982", "Ga 0.000 4.012 38.982", "As 2.007 -0.001 40.398", "As 6.020 4.012 40.398", "As 6.019 -0.001 40.398", "As 2.006 4.012 40.398", "Ga 2.007 2.005 41.812", "Ga 6.020 6.019 41.812", "Ga 2.007 6.019 41.812", "Ga 6.020 2.005 41.812", "As 4.013 2.005 43.226", "As 0.000 6.018 43.226", "As 4.013 6.019 43.226", "As 0.000 2.006 43.226", "Ga 0.000 -0.001 44.639", "Ga 4.013 4.012 44.639", "Ga 4.013 -0.002 44.641", "Ga 0.000 4.012 44.641", "As 2.005 -0.001 46.054", "As 6.019 4.012 46.054", "As 6.022 -0.001 46.054", "As 2.008 4.012 46.054", "Ga 2.007 2.005 47.468", "Ga 6.020 6.019 47.468", "Ga 2.007 6.019 47.468", "Ga 6.020 2.005 47.468", "As 4.013 2.000 48.882", "As 0.000 6.014 48.882", "As 4.013 6.025 48.882", "As 0.000 2.011 48.882", "Ga 0.000 -0.001 50.284", "Ga 4.013 4.013 50.284", "Ga 4.013 -0.001 50.309", "Ga 0.000 4.013 50.309", "As 1.992 -0.001 51.712", "As 6.006 4.013 51.712", "As 6.034 -0.001 51.712", "As 2.021 4.013 51.712", "Ga 2.006 2.006 53.127", "Ga 6.020 6.020 53.127", "Ga 2.006 6.020 53.127", "Ga 6.020 2.006 53.127", "As 4.013 1.998 54.542", "As 0.000 6.011 54.542", "As 4.013 6.029 54.542", "As 0.000 2.016 54.542", "Ga 0.000 0.000 55.997", "Ga 4.013 4.014 55.997", "Ge 4.013 0.000 56.018", "Ge 0.000 4.014 56.018"], "doped": ["Ge 1.993 -0.046 0.735", "Ge 6.007 3.968 0.735", "Ge 6.057 -0.046 0.735", "Ge 2.044 3.968 0.735", "Ge 2.018 1.965 2.153", "Ge 6.032 5.978 2.153", "Ge 2.018 5.978 2.153", "Ge 6.032 1.965 2.153", "Ge 4.025 1.987 3.572", "Ge 0.012 6.000 3.572", "Ge 4.025 5.976 3.572", "Ge 0.012 1.962 3.572", "Ge 0.012 -0.029 4.999", "Ge 4.025 3.985 4.999", "Ge 4.025 -0.028 4.977", "Ge 0.012 3.985 4.978", "Ge 2.023 -0.018 6.406", "Ge 6.037 3.995 6.407", "Ge 6.027 -0.018 6.406", "Ge 2.014 3.995 6.407", "Ge 2.018 1.991 7.825", "Ge 6.032 6.006 7.824", "Ge 2.019 6.006 7.824", "Ge 6.032 1.991 7.825", "Ge 4.025 2.003 9.243", "Ge 0.012 6.019 9.242", "Ge 4.025 6.013 9.243", "Ge 0.012 1.999 9.243", "Ge 0.012 -0.002 10.664", "Ge 4.025 4.012 10.662", "Ge 4.025 -0.003 10.660", "Ge 0.012 4.013 10.657", "Ge 2.020 0.007 12.081", "Ge 6.033 4.022 12.077", "Ge 6.031 0.007 12.081", "Ge 2.017 4.022 12.077", "Ge 2.018 2.020 13.496", "Ge 6.032 6.030 13.498", "Ge 2.019 6.029 13.498", "Ge 6.033 2.020 13.496", "Ge 4.025 2.036 14.912", "Ge 0.012 6.037 14.916", "Ge 4.025 6.040 14.917", "Ge 0.012 2.027 14.914", "Ge 0.012 0.022 16.330", "Ge 4.025 4.040 16.342", "Ge 4.025 0.031 16.323", "Ge 0.012 4.033 16.337", "Ge 2.022 0.039 17.742", "Ge 6.035 4.045 17.760", "Ge 6.029 0.039 17.742", "Ge 2.015 4.045 17.761", "Ge 2.017 2.035 19.176", "Ge 6.027 6.069 19.162", "Ge 2.024 6.069 19.162", "Ge 6.033 2.035 19.176", "Ge 4.025 2.030 20.593", "Ge 0.012 6.116 20.567", "Ge 4.025 6.048 20.587", "Ge 0.012 2.067 20.598", "Ge 0.012 0.073 22.044", "Ge 4.026 4.037 22.003", "Ge 4.026 0.020 22.015", "Ge 0.012 4.115 21.961", "Ge 2.036 -0.016 23.459", "Ge 6.050 4.113 23.386", "Ge 6.015 -0.015 23.460", "Ge 2.001 4.113 23.385", "Ge 1.930 2.081 24.748", "Ge 5.998 6.029 24.927", "Ge 2.053 6.029 24.927", "Ge 6.120 2.081 24.749", "S 4.026 2.679 25.693", "Ge 0.012 6.019 26.299", "Ge 4.025 6.187 26.399", "Ge 0.012 1.894 26.373", "Ga 0.012 -0.115 27.795", "Ga 4.026 4.114 27.655", "Ge 4.026 0.293 27.725", "Ge 0.013 3.961 27.656", "As 2.039 -0.217 29.187", "As 6.030 3.813 29.111", "As 6.013 -0.217 29.187", "As 2.022 3.813 29.112", "Ga 2.001 1.788 30.564", "Ga 6.047 5.816 30.577", "Ga 2.004 5.817 30.577", "Ga 6.051 1.788 30.563", "As 4.026 1.869 31.961", "As 0.012 5.814 32.009", "As 4.026 5.833 31.974", "As 0.013 1.845 31.995", "Ga 0.012 -0.177 33.389", "Ga 4.026 3.850 33.407", "Ga 4.026 -0.157 33.362", "Ga 0.012 3.832 33.430", "As 2.025 -0.159 34.796", "As 6.026 3.849 34.826", "As 6.026 -0.159 34.796", "As 2.025 3.849 34.826", "Ga 2.023 1.841 36.224", "Ga 6.029 5.869 36.219", "Ga 2.022 5.869 36.219", "Ga 6.028 1.841 36.224", "As 4.026 1.853 37.642", "As 0.012 5.880 37.631", "As 4.026 5.877 37.638", "As 0.012 1.856 37.634", "Ga 0.012 -0.143 39.048", "Ga 4.025 3.870 39.044", "Ga 4.025 -0.146 39.054", "Ga 0.012 3.872 39.039", "As 2.017 -0.133 40.464", "As 6.033 3.882 40.457", "As 6.034 -0.133 40.464", "As 2.018 3.882 40.457", "Ga 2.018 1.879 41.871", "Ga 6.033 5.890 41.872", "Ga 2.018 5.890 41.872", "Ga 6.033 1.879 41.871", "As 4.025 1.889 43.284", "As 0.012 5.900 43.287", "As 4.025 5.902 43.285", "As 0.012 1.890 43.286", "Ga 0.012 -0.114 44.694", "Ga 4.025 3.899 44.695", "Ga 4.025 -0.114 44.696", "Ga 0.012 3.899 44.699", "As 2.017 -0.103 46.109", "As 6.030 3.910 46.111", "As 6.034 -0.103 46.109", "As 2.021 3.910 46.111", "Ga 2.019 1.906 47.521", "Ga 6.032 5.921 47.520", "Ga 2.019 5.921 47.520", "Ga 6.032 1.906 47.521", "As 4.026 1.912 48.935", "As 0.012 5.926 48.935", "As 4.026 5.937 48.935", "As 0.012 1.923 48.935", "Ga 0.012 -0.085 50.333", "Ga 4.026 3.928 50.333", "Ga 4.026 -0.085 50.358", "Ga 0.012 3.928 50.358", "As 2.004 -0.074 51.761", "As 6.018 3.940 51.761", "As 6.047 -0.074 51.761", "As 2.033 3.940 51.761", "Ga 2.019 1.936 53.172", "Ga 6.032 5.950 53.172", "Ga 2.019 5.950 53.172", "Ga 6.032 1.936 53.172", "As 4.026 1.938 54.587", "As 0.012 5.952 54.587", "As 4.026 5.971 54.587", "As 0.012 1.957 54.587", "Ga 0.012 -0.055 56.039", "Ga 4.025 3.959 56.039", "Ge 4.025 -0.055 56.060", "Ge 0.012 3.958 56.060"]}, "notes_on_the_results": {"warnings": ["The lowest site is interstitial or distorted, so its shift may be mostly its own dipole's, which a like site that points the other way would reverse."]}, "run_times": ["r²SCAN relaxation in our DFT code, 24 runs (160 to 161 atoms): 316 to 1,143 s each on 16 vCPUs (AMD EPYC, Intel Xeon).", "search of the dopant's sites with the learned potential PET-MAD (160 atoms): 276 s on 16 vCPUs (AMD EPYC).", "r²SCAN single point in our DFT code, 7 runs (2 to 160 atoms): 6 to 191 s each on 16 vCPUs (AMD EPYC, Intel Xeon).", "r²SCAN single point in our DFT code, 11 runs (160 atoms): 401 to 607 s each on 32 vCPUs (AMD EPYC).", "HSE06 single point in our DFT code, 6 runs (160 atoms): 139 to 215 s each on 32 vCPUs (AMD EPYC).", "r²SCAN relaxation in our DFT code, 4 runs (320 atoms): 435 to 697 s each on 32 vCPUs (AMD EPYC).", "r²SCAN single point in our DFT code, 4 runs (320 atoms): 691 to 806 s each on 60 vCPUs (Intel Xeon).", "r²SCAN band edges of a bulk crystal in our DFT code, 4 runs (2 atoms): 4 to 8 s each on 16 vCPUs (AMD EPYC).", "HSE06 band edges of a bulk crystal in our DFT code, 2 runs (2 atoms): 6 to 7 s each on 16 vCPUs (AMD EPYC)."]}